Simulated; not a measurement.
{"formula": "Sc10Sn3Bi3", "space_group": "P-62m", "property": "Mössbauer parameters", "of": {"nucleus": "119Sn"}, "method": {"name": "r²SCAN", "program": "dft", "known_error": "In our tests its isomer shifts missed 27 measured ones by 0.12 mm/s on average, and its splittings were typically a quarter off, and too large for tin(II)."}, "notes": ["The parameters are for atoms at rest. Velocities are for the γ ray of 23.87 keV. The splitting has the sign of eQVzz, for the excited level's tabulated quadrupole moment Q of −132 mb (Stone, IAEA, INDC(NDS)-0833, 2021).", "The hyperfine field rests on the calculated magnetic order, leaves out its orbital and dipolar parts, and isn't given as a value. At Sb in Pd₂MnSb it was 15% too large (Phys. Rev. C 13, OSTI 7362589).", "The isomer shift is against CaSnO₃ or SnO₂, from the density at the nucleus by a straight line that is fitted to the measured shifts of 27 sites. How well it ranks similar crystals hasn't been tested.", "Spin–orbit coupling is left out, which can move the gradients at and beside Sn and Bi. In our tests it moved some heavy elements' by next to nothing, and Bi's in Bi₂Se₃ by over half.", "The gradients are those of the magnetic state, whose order, uneven filling of the orbitals or slight distortion can give a site a gradient or an asymmetry that the structure's symmetry forbids."], "caution": "The crystal's structure or ground state is in some doubt; see the notes after the results.", "values": {"sites": {"Sn": {"isomer_shift_mm_per_s": 1.78, "quadrupole_splitting_mm_per_s": -0.93, "Vzz_1e21_V_per_m2": 10.9, "asymmetry": 0.41, "Vzz_axis": "along c", "contact_hyperfine_field_T": null}}}, "structure": {"cell": {"a": 8.535, "c": 6.054}, "sites": [["Sc", "3f", 0.2408, 0, 0], ["Sc", "3g", 0.7612, 0, 0.5], ["Sc", "4h", "1/3", "2/3", 0.2439], ["Sn", "3f", 0.6116, 0, 0], ["Bi", "3g", 0.3916, 0, 0.5]], "relaxed_in": "r²SCAN", "starting_structure": "a calculated one from the Alexandria database"}, "ground_state": {"method": "r²SCAN", "program": "dft", "energy_above_hull_meV_per_atom": 6, "magnetic_order": "ferromagnetic"}, "notes_on_the_results": {"notes": ["At Sn the calculation gives a contact hyperfine field of −17.3 T, counted as positive along the crystal's net spin moment.", "By Löwdin's projections, Sn's valence shell holds 1.44 s and 3.52 p electrons, of which the p orbital along the axis of Vzz holds 1.11 electrons, and the two across it 1.21 each on average. These counts move charge from anions to cations, so they compare only between sites with like neighbours, and to about 0.03 electron. In our tests an imbalance of under 0.2 electron followed the gradient poorly. In a few test crystals an s electron was worth about +3.6 mm/s of shift, and a p electron −0.4.", "The remaining notes are on the crystal's structure and ground state.", "DFT often gives a metal weak moments that the real one lacks, so this one's may not be real."]}, "run_times": {"this_property": ["r²SCAN single point with electric field gradients, 2 runs (16 atoms, spin-polarised): 98 s (288 k-points) and 1.8 min (704 k-points) on 16 vCPUs (AMD EPYC).", "r²SCAN single point (16 atoms, 288 k-points, spin-polarised): 1.9 min on 16 vCPUs (AMD EPYC).", "Together these used 85 vCPU-minutes."]}}